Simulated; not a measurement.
{"formula": "Nd4Ni7In8", "space_group": "Cmmm", "property": "orbital make-up of the electronic states", "method": {"name": "r²SCAN, with Löwdin's projections of the states", "program": "our DFT code", "known_error": "In our tests on 61 crystals, our DFT code and VASP agreed within 0.05 eV on a centre and 1 point on a share nine times in ten, but another choice of orbitals often changes a share by 10 to 60% of itself, and typically moves a centre by 0.1 eV, or by 0.3 for an early metal's d and 0.7 for a metal's p."}, "notes": ["Our DFT code projects the states on free atoms' orbitals, made orthogonal by Löwdin's method, and our own script averages over energy, so counts and shares are approximate.", "A shell's centre is the mean energy of the middle 80% of its filled states, over all its element's atoms, and its marks are the means around their 10% and 90% points. Its count includes its share of the bonds, so a formally empty shell has one too.", "Energies are from the Fermi level, and states are counted down to −12 eV, or −17 for Nd 5d, In 5s and In 5p. A shell may have gaps between its marks, so its centre is a mean and needn't be a level. Weight in a distant band can pull a mark far out, and the centre too.", "Densities of states are of both spins, and are converged to about 5%, except beside narrow peaks and in dips. Those at the Fermi level are averaged over about 0.1 eV, so beside a steep edge they take in its tail.", "The rest of the states lies in shells that aren't named, such as most elements' outer s, or in no orbital, as between the atoms. Most metals' empty p shells aren't projected on, so their neighbours' counts and shares take in part of that weight.", "The d shell of Nd is wide enough to take in part of the neighbours' states, so its weight in the filled states and at the Fermi level can be too high.", "These states are calculated without spin–orbit coupling, which would split In 5p.", "The remaining notes are on the crystal's structure and ground state.", "Nd is calculated as trivalent, with its 4f electrons held in the core, so their moment and levels are left out. Its PAW file is pslibrary's, regenerated with an added f projector that was set by agreement with VASP."], "values": {"filled_shells": {"Nd 5d": {"electrons_per_atom": 2.3, "centre_eV": -2.31, "lower_mark_eV": -5.9, "upper_mark_eV": -0.4}, "Ni 3d": {"electrons_per_atom": 8.9, "centre_eV": -1.74, "lower_mark_eV": -2.8, "upper_mark_eV": -0.8}, "In 5s": {"electrons_per_atom": 1.1, "centre_eV": -5.96, "lower_mark_eV": -8.3, "upper_mark_eV": -2.4}, "In 5p": {"electrons_per_atom": 2.2, "centre_eV": -2.82, "lower_mark_eV": -6.5, "upper_mark_eV": -0.6}}, "states_at_the_fermi_level_per_eV_per_atom": 0.5, "mean_states_per_eV_per_atom_in_ranges_from_the_fermi_level": {"−1.5 to 0 eV": 1.15, "−0.3 to 0 eV": 0.54, "0 to 0.3 eV": 0.53, "0 to 1.5 eV": 0.52}, "shares_at_the_fermi_level_percent": {"Ni 3d": 39, "In 5p": 28, "Nd 5d": 24, "In 5s": 3, "the rest": 7}, "states_at_the_fermi_level_per_eV_per_atom_of_its_element": {"Nd 5d": 0.56, "Ni 3d": 0.53, "In 5s": 0.037, "In 5p": 0.33}}, "structure": {"cell": {"a": 14.598, "b": 23.957, "c": 4.337}, "sites": [["Nd", "4g", 0.3164, 0, 0], ["Nd", "4j", 0, 0.105, 0.5], ["Nd", "8p", 0.1714, 0.3238, 0], ["Ni", "4h", 0.123, 0, 0.5], ["Ni", "8p", 0.1388, 0.1531, 0], ["Ni", "8p", 0.1447, 0.0539, 0], ["Ni", "8q", 0.0956, 0.4051, 0.5], ["In", "2a", 0, 0, 0], ["In", "2c", 0.5, 0, 0.5], ["In", "4i", 0, 0.2213, 0], ["In", "4i", 0, 0.4134, 0], ["In", "4j", 0, 0.3106, 0.5], ["In", "8q", 0.1587, 0.2158, 0.5], ["In", "8q", 0.225, 0.0937, 0.5]], "relaxed_in": "r²SCAN", "starting_structure": "a calculated one from the Materials Project"}, "ground_state": {"method": "r²SCAN", "program": "our DFT code", "energy_above_hull_meV_per_atom": 4, "magnetic_order_without_4f_moments": "none"}, "notes_on_the_results": {"notes": ["Within 1.5 eV of the Fermi level the density of states, per eV and atom and averaged over about 0.1 eV, is highest (2.53) at the lower end of that range. Within 1.5 eV of the Fermi level it is lowest (0.44) at +0.50 eV."]}, "run_times": {"this_property": ["Our DFT code, r²SCAN single point with density of states (38 atoms, 72 k-points, 540-point k-mesh for the density of states): 9.2 min on 16 vCPUs (Intel Xeon)."]}}